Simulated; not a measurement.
{"formula": "CaGaAlSe4", "space_group": "P4/nbm", "property": "band gap", "method": {"name": "HSE06, without phonons or spin–orbit coupling, but for the values that name the coupling", "program": "dft", "known_error": "In our tests on 150 semiconductors to which it gave 1 to 4 eV, HSE06 missed the measured gap by 0.3 eV on average, and was up to about 1 eV too narrow in ionic ones."}, "notes": ["HSE06's band edges were sought on its k-mesh, at points where the ground state's bands lie at or near their edges, and where its own levels pointed to a narrower gap. So a place that symmetry doesn't fix is usually taken from those bands, and is only rough.", "Coordinates of k are in the reciprocal axes of the conventional cell."], "structure": {"origin_choice": 2, "cell": {"a": 7.474, "c": 6.202}, "sites": [["Ca", "2a", 0.25, 0.25, 0], ["Ga", "2c", 0.75, 0.25, 0], ["Al", "2d", 0.75, 0.25, 0.5], ["Se", "8m", 0.0757, 0.9243, 0.249]], "relaxed_in": "r²SCAN+rVV10", "starting_structure": "a calculated one, made by putting other elements into a structure from the Materials Project or the Crystallography Open Database and relaxing it with the learned potential PET-OMat"}, "values": {"band_gap_eV": 3.29, "gap_type": "indirect", "valence_top_at": "near k = (0.26, 0.26, 0)", "conduction_bottom_at": "Γ", "least_direct_gap_eV": 3.44, "least_direct_gap_at": "Γ", "band_gap_with_spin_orbit_eV": 3.26}, "ground_state": {"method": "r²SCAN+rVV10", "program": "dft", "energy_above_hull_meV_per_atom": 13, "band_gap_eV": 2.71, "magnetic_order": "none"}, "notes_on_the_results": {"notes": ["The gap with spin–orbit coupling is HSE06's, less the 0.03 eV that the coupling takes from the gap in r²SCAN on this structure."]}, "run_times": {"this_property": ["HSE06 single point with band energies (14 atoms, 36 k-points, bands at 4 k-points): 38 s on 16 vCPUs (AMD EPYC).", "r²SCAN single point, 2 runs (14 atoms): 9 s (36 k-points) and 16 s (108 k-points) on 4 vCPUs (AMD EPYC).", "r²SCAN single point with band energies, 3 runs (14 atoms, 36 k-points): from 14 s (bands at 13 k-points) to 20 s (bands at 36 k-points) on 4 vCPUs (AMD EPYC), summing to 53 s.", "r²SCAN+SOC single point with band energies (14 atoms, 36 k-points, with a search for the band edges over many further k-points): 22 s on 16 vCPUs (AMD EPYC).", "Together these used 21 vCPU-minutes.", "Of these, the runs added for a study of the band edges with spin–orbit coupling (methods run: r²SCAN, r²SCAN+SOC) used 11 vCPU-minutes.", "A calculation may also rest on runs that weren't added for it."]}}